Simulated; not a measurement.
{"material": "rutile TiO₂ with 1 Hf for Ti in 8 formula units, as a (110) film at +2% biaxial strain", "wanted": "its permittivity, soft modes and gap, as a capacitor's dielectric", "series": ["rutile TiO₂ with 1 M for Ti in 8 formula units, as a (110) film at +2% biaxial strain: M changes", "rutile TiO₂ with 1 Hf for Ti in 8 formula units, as a (110) film under biaxial strain: the strain changes", "rutile TiO₂ with 1 Hf for Ti in 8 formula units, as a (hkl) film at +2% biaxial strain: the film's plane changes"], "method": "Plane-wave PAW DFT in VASP 6.6.1 (a patched build, r10), at 0 K and without spin, in a neutral periodic cell, Ti₇HfO₁₆. It has a cutoff of 600 eV, mostly the GW potentials, a correction for Pulay stress, and 16 k-points, moved a quarter of a step off Γ. The learned potential PET-MAD searched for distortions from 33 shaken starts, and PBEsol relaxed its lowest 3 minima and went on from the lowest. Each functional relaxed the atoms and the lattice itself, and went on downhill wherever a vibration at Γ was unstable, alone or with a strain, whose stiffness was taken from the learned potential. So only distortions with this cell's period were tried. The film is a bulk cell with no surfaces, which can stretch and shear out of its plane. Its strain is counted from the stress-free cell's lattice in the same functional, with the shear that its dopants' order gives it, and is positive in tension. Force constants are by central differences: along all 69 directions in PBEsol, and along the soft and polar ones (13 in r²SCAN+rVV10 and 15 in the LDA) in the others, with PBEsol's between the rest. Optical permittivities and Born charges are by perturbation theory, which VASP doesn't have for meta-GGAs. So each permittivity that is labelled r²SCAN+rVV10 has that functional's structure and forces, but PBEsol's optical part and Born charges on that structure. For fields of 1 MV/cm, the atoms are relaxed at fixed strain under the field's forces on their zero-field Born charges, with the symmetry that the field leaves. Gaps are on a finer mesh through Γ. A hybrid's is for the r²SCAN+rVV10 structure, as PBEsol's gap there plus the hybrid's change from it on a coarse mesh. The dielectric-dependent hybrid is PBE0 with its share of exact exchange set to 1 over PBEsol's mean optical permittivity there.", "definitions": "Permittivities are relative and at fixed strain, for one domain with classical ions at 0 K, and have no part from moving walls, hopping defects or carriers. a, b and c are the conventional axes of the ideal rutile structure, as this cell deforms them. Where it shears them, values along a, b and c are along the three perpendicular directions that lie nearest to them. A mean is a third of the trace. A numerical range is for every force constant being 0.1 eV/Å² stiffer or softer, and a permittivity is given as over a value where a direction that carries a dipole is too flat to resolve. The permittivity between two fields is the change in electric displacement over the change in field, each applied to the relaxed cell. An axis's soft mode is the lowest transverse vibration that gives at least a tenth of the ions' permittivity along it, or else the one that gives most. Where several give about a tenth, a slight change in the forces can change which that is. Even with no strain, a film's plane can split equal vibrations, and so their share. A negative frequency is an imaginary one. A polar distortion is one that allows a polarisation which the ions on their ideal sites wouldn't, and may be only a dopant's off-centring. Shifts are from the nearest ideal sites, less the anions' mean shift. Their polarisation has no part from the electrons, and includes that of the atoms that move around a dopant or vacancy, which isn't ferroelectricity. Space groups hold within 0.012 Å, and coordinations are Hoppe's effective ones. A cell's framework is the bonds of the cations on Ti's sites, up to 1.3 times each one's mean length. The cell counts as its phase while it keeps most of the ideal framework's bonds, gains few others, and keeps roughly its shape, so it may be tilted, distorted, or rebuilt around a dopant.", "known_errors": ["Against measurements, where the first method is judged by marks that were set beforehand. In these checks alone, a cell with any polar distortion counts as having a 1/ε of 0, since none of the measured crystals is ferroelectric.", "1/ε of rutile, anatase, SnO₂ and GeO₂ at room temperature, in r²SCAN+rVV10, PBEsol and the LDA: 7 values are off by a mean 27%, 31% and 21%, or with signs −23%, −31% and −19% (mark 20%). That misses.", "1/ε of rutile, titanates and BaZrO₃ under 50 K, in r²SCAN+rVV10, PBEsol and the LDA: 6 values are off by a mean 32%, 49% and 31%, or with signs −27%, −49% and −2.7% (mark 20%). That misses.", "1/ε between undoped oxides or their axes, in r²SCAN+rVV10, PBEsol and the LDA: 20 changes are off by 23%, 24% and 26% of their mean size (mark 50%); the sign is right in 20, 20 and 20 of 20 (mark 80%). That passes. Scored again afterwards, with each polar cell's own permittivity: 20 changes are off by 24%, 26% and 26% of their mean size; the sign is right in 20, 19 and 20 of 20.", "1/ε with doping or alloying, in rutile, perovskites and MgO, where Al in rutile has only a sign, in r²SCAN+rVV10, PBEsol and the LDA: 7 changes are off by 132%, 122% and 136% of their mean size (mark 50%); the sign is right in 8, 5 and 7 of 10 (mark 80%). That misses. Scored again afterwards, with each polar cell's own permittivity: 7 changes are off by 62%, 72% and 63% of their mean size; the sign is right in 8, 6 and 7 of 10.", "Anatase's soft mode under strain, with no measurement on strained rutile, in r²SCAN+rVV10, PBEsol and the LDA: 3 changes are off by 113%, 121% and 62% of their mean size (mark 50%); the sign is right in 3, 3 and 3 of 3 (mark 100%). That misses.", "SrTiO₃'s permittivity between ±1 MV/cm at room temperature, from a fit that is probably extrapolated, and which of two directions in rutile a field lowers more, in r²SCAN+rVV10, PBEsol and the LDA: 1 value is off by 39%, 54% and 17%, or with signs 39%, 54% and 17% (mark 30%); the sign is right in 1, 1 and 1 of 1 (mark 100%). That misses.", "Undoped oxides' soft modes at room temperature, in r²SCAN+rVV10, PBEsol and the LDA: 11 values are off by a mean 17%, 27% and 15%, or with signs −14%, −27% and −9% (mark 15%). That misses.", "Lattice constants from rutile to RuO₂, IrO₂ and SnO₂, in r²SCAN+rVV10, PBEsol and the LDA: 6 changes are off by 10%, 17% and 16% of their mean size (mark 20%); the sign is right in 6, 6 and 6 of 6 (mark 100%). That passes.", "Undoped oxides' lattice constants at room temperature, in r²SCAN+rVV10, PBEsol and the LDA: 12 values are off by a mean 0.2%, 0.3% and 1.2%, or with signs −0.2%, −0.3% and −1.2% (mark 0.5%). That passes.", "Undoped oxides' optical permittivity, which for the first method is PBEsol's on its structure, in r²SCAN+rVV10, PBEsol and the LDA: 7 values are off by a mean 15%, 16% and 15%, or with signs 15%, 16% and 15% (mark 10%). That misses.", "Undoped oxides' gaps, mostly optical ones, in HSE06, the dielectric-dependent hybrid, r²SCAN+rVV10, PBEsol and the LDA: 18 values are off by a mean 8%, 6%, 29%, 42% and 40%, or with signs −2.6%, 3.0%, −29%, −42% and −40% (mark 10%); 11 changes are off by 38%, 20%, 38%, 48% and 43% of their mean size (mark 50%); the sign is right in 10, 11, 10, 9 and 10 of 11 (mark 80%). That passes.", "Undoped rutile TiO₂ is much too soft here. Its permittivity in r²SCAN+rVV10 is about 270 along a and 440 along c, against a measured 90 and 167 at room temperature, and 115 and 251 at 4 K (Samara and Peercy). So it probably turns polar too readily with strain or dopants. In PBEsol even the stress-free crystal distorts, by its vibration at (½, ½, ¼), which the real one doesn't.", "A ferroelectric cell's permittivity is that of one frozen domain. So a dopant or strain that makes it more polar can lower it here, and yet raise it at room temperature, by bringing the Curie point nearer. No such permittivity has a check against measurements.", "A finer k-mesh moved a soft mode's force constant by up to 0.1 eV/Å² in rutile, anatase and SrTiO₃, which is about 3% of a permittivity of 100, and 30% of one of 1,000. Equivalent axes can differ by as much. Four cases were repeated whole on finer meshes, which moved their gaps by under 1%.", "In the first 63 repeats in Quantum ESPRESSO, with other potentials, PBEsol's 1/ε differed by a median 3%. Soft crystals differed more: KTaO₃'s permittivity was about 330 here and 2,500 there, and BaO's 109 and 75.", "A doped cell is one arrangement, and not an average over them. So the arrangement, and the cell's shape, can decide the sign of a change, and of a trend with the share.", "The learned potential slightly favours polar forms. Of the first 135 cells that were searched again from another seed, two ended lower, by 1 and 4 meV per formula unit. "], "doubts": ["Some of these results are doubtful; see the notes after them."], "static_permittivity_normal_to_the_film": {"PBEsol": 95.9}, "principal_static_permittivities": {"PBEsol": [95.9, 97.1, 285]}, "normal to the film": {"static_permittivity's_numerical_range": {"PBEsol": [93.0, 99.2]}, "permittivity_between_fields_of_±1_MV_per_cm": {"PBEsol": 93.7}, "polarisation_gained_in_each_field_uC_per_cm2": {"PBEsol": [8.21, 8.21]}, "energy_stored_in_each_field_J_per_cm3": {"PBEsol": [4.04, 4.04]}}, "its_share_of_the_ions'_permittivity": {"PBEsol": [0.31, 0.31, 0.25]}, "the_cell's_lowest_and_highest_optical_vibration_per_cm": {"PBEsol": [53, 796]}, "gap_eV": {"PBEsol": 2.09, "HSE06": 3.59, "dielectric-dependent hybrid": 3.34}, "dielectric-dependent_hybrid's_share_of_exact_exchange": 0.144, "space_group": {"r²SCAN+rVV10": "C2/m", "PBEsol": "Cm, with a polar distortion", "LDA": "Cm, with a polar distortion"}, "a_b_c_A": {"PBEsol": [4.654, 4.654, 3.036]}, "angles_deg": {"PBEsol": [90.0, 90.0, 92.4]}, "volume_per_formula_unit_A3": {"PBEsol": 32.85}, "polarisation_of_the_ions'_shifts_by_formal_charges_uC_per_cm2": {"PBEsol": 10.5}, "as_a_film": {"energy_over_the_stress-free_cell_meV_per_formula_unit": {"PBEsol": 28.7}}, "notes_on_the_results": {"doubts": ["The cell has a polar distortion in PBEsol and the LDA but not in r²SCAN+rVV10, so their static permittivities lie on opposite sides of a polar instability.", "The dopants have one of several orientations to the film, the same at every strain. In the stress-free cell, PBEsol's permittivity is 243 normal to this plane, and 169 to 243 over the planes that are equivalent without dopants or distortions.", "In PBEsol and the LDA the cell is polar, so its permittivity may be a frozen ferroelectric's, and far from that at room temperature.", "In r²SCAN+rVV10 and the LDA a vibration is so flat that the space group, and the directions of any tilts or polarisation, aren't settled."]}, "run_times": ["a search with the learned potential PET-MAD, 2 runs (24 atoms): 98 to 114 s each on 16 vCPUs (AMD EPYC).", "PBEsol relaxation in VASP, 6 runs (24 atoms): 155 to 457 s each on 16 vCPUs (AMD EPYC, Intel Xeon).", "PBEsol forces on displaced atoms in VASP, 12 runs (24 atoms): 556 to 1,309 s each on 16 vCPUs (AMD EPYC, Intel Xeon).", "r²SCAN+rVV10 relaxation in VASP, 5 runs (24 atoms): 610 to 1,294 s each on 16 vCPUs (AMD EPYC, Intel Xeon).", "PBEsol permittivity and Born charges by perturbation theory in VASP, 3 runs (24 atoms): 1,171 to 1,515 s each on 16 vCPUs (AMD EPYC).", "r²SCAN+rVV10 forces on displaced atoms in VASP, 10 runs (24 atoms): 422 to 1,259 s each on 16 vCPUs (AMD EPYC, Intel Xeon).", "r²SCAN+rVV10 relaxation under constant forces in VASP, 2 runs (24 atoms): 1,006 to 1,551 s each on 16 vCPUs (AMD EPYC).", "r²SCAN+rVV10 levels on a fine mesh in VASP (24 atoms): 470 s on 16 vCPUs (AMD EPYC).", "PBEsol relaxation under constant forces in VASP (24 atoms): 308 s on 16 vCPUs (Intel Xeon).", "PBEsol levels on a fine mesh in VASP, 3 runs (24 atoms): 166 to 345 s each on 16 vCPUs (AMD EPYC, Intel Xeon).", "LDA relaxation in VASP, 2 runs (24 atoms): 314 to 877 s each on 16 vCPUs (AMD EPYC, Intel Xeon).", "LDA forces on displaced atoms in VASP, 5 runs (24 atoms): 248 to 910 s each on 16 vCPUs (AMD EPYC, Intel Xeon).", "LDA permittivity and Born charges by perturbation theory in VASP (24 atoms): 1,021 s on 16 vCPUs (AMD EPYC).", "LDA relaxation under constant forces in VASP (24 atoms): 618 s on 16 vCPUs (AMD EPYC).", "LDA levels on a fine mesh in VASP (24 atoms): 177 s on 16 vCPUs (Intel Xeon).", "HSE06 single point in VASP, 2 runs (24 atoms): 901 to 1,189 s each on 32 vCPUs (AMD EPYC).", "dielectric-dependent hybrid single point in VASP (24 atoms): 638 s on 32 vCPUs (AMD EPYC)."]}